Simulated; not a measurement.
{"formula": "LiNbO3", "space_group": "R3c", "property": "band gap", "method": {"name": "HSE06, without phonons or spin–orbit coupling, but for the values that name the coupling", "program": "dft"}, "notes": ["HSE06's band edges were sought on its k-mesh, at points where the ground state's bands lie at or near their edges, and where its own levels pointed to a narrower gap. So a place that symmetry doesn't fix is usually taken from those bands, and is only rough.", "Coordinates of k are in the reciprocal axes of the conventional cell."], "structure": {"cell": {"a": 5.138, "c": 13.885}, "sites": [["Li", "6a", 0, 0, 0], ["Nb", "6a", 0, 0, 0.218], ["O", "18b", 0.0448, 0.3436, 0.281]], "relaxed_in": "r²SCAN", "starting_structure": "a calculated one from the Materials Project"}, "values": {"band_gap_eV": 5.03, "gap_type": "indirect", "valence_top_at": "near k = (0, 0, 0.43)", "conduction_bottom_at": "near k = (0.23, 0.38, 1)", "least_direct_gap_eV": 5.1, "least_direct_gap_at": "Γ", "band_gap_with_spin_orbit_eV": 4.99}, "measured": ["The measured optical gap is 3.95 eV, taking the gap as indirect, at an unstated temperature, by optical absorption, on a near-stoichiometric single crystal, taken here to be of the form with space group R3c (Bhatt et al., Physica Status Solidi A, 2012).", "A measured optical gap includes the effect of vibrations, which usually narrow it, by as much as 1 eV in the widest gaps. The exciton's binding lowers it too, and only some calculations include that. It can lie above a calculated one where the gap is indirect or forbidden, or where it is read from a Tauc plot, which depends on the kind of transition that is assumed.", "Measured: band gap 4.2 eV (trigonal, single crystal).", "Measured: band gap 4.0 eV (trigonal).", "Measured: optical gap 3.68 eV (direct, stoichiometric composition).", "Measured: smallest direct gap 4.12 eV (optical absorption).", "Measured: smallest direct gap 4.3 eV (single crystal, 298 K, direct transition).", "Measured: smallest direct gap 3.8 eV (single crystal, optical absorption)."], "ground_state": {"method": "r²SCAN", "program": "dft", "energy_above_hull_meV_per_atom": 0, "band_gap_eV": 4.0, "magnetic_order": "none"}, "notes_on_the_results": {"notes": ["The gap with spin–orbit coupling is HSE06's, less the 0.04 eV that the coupling takes from the gap in r²SCAN on this structure.", "The remaining notes are on the crystal's structure and ground state.", "The crystal's relaxation began in space group P1 with 40 atoms in the primitive cell, and ended within 0.03 Å of the higher symmetry of space group R3c."], "on_the_method": {"known_error": "In our tests on 35 oxides of early transition metals to which it gave over 4 eV, HSE06's gap was always wider than the measured one, mostly an edge of absorption, by 1.0 eV on average."}}, "run_times": {"this_property": ["HSE06 single point with band energies (10 atoms, 4×4×4 k-mesh, bands at 5 k-points): 17 s on 16 vCPUs (AMD EPYC).", "r²SCAN+SOC single point with band energies (10 atoms, 108 k-points, with a search for the band edges over many further k-points): 11 s on 16 vCPUs (AMD EPYC).", "Together these used 7.5 vCPU-minutes.", "Of these, the runs added for a study of the band edges with spin–orbit coupling (methods run: r²SCAN+SOC) used 2.9 vCPU-minutes.", "A calculation may also rest on runs that weren't added for it."]}}